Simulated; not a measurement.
{"formula": "Mg6MnFeO8", "space_group": "P4/mmm", "property": "effective masses", "method": {"name": "r²SCAN+U without spin–orbit coupling or phonons, as the bare bands' conductivity masses, averaged over each edge's carriers at 300 K", "program": "The DFT code and BoltzTraP2 26.3.1"}, "notes": ["A carrier's mass is the harmonic mean over directions.", "The distance to the next band is the least at one k-point, among the states within 0.1 eV of the edge.", "The moments are held in their order, which a real crystal may have lost at 300 K. Another order, even of nearly the same energy, can halve or double a heavy mass.", "Values are capped at 50 mₑ. A heavier mass is only rough, and the interpolation's noise can make it far too light.", "The calculated cell is nearly 16 copies of a smaller one. That folds the bands, so the next band can be the same one, brought from another wavevector.", "These masses can depend strongly on the U, and with the same U two codes differed by a quarter in one of our tests. Real carriers in such a crystal may hop as small polarons, which are left out.", "The remaining notes are on the crystal's structure and ground state.", "In our tests on oxides, the gap in r²SCAN with a U missed measured ones by 0.5 eV on average, and was about as often too wide as too narrow.", "r²SCAN+U can choose the wrong magnetic order, or give one to a crystal that really has none."], "caution": "Some of these results are doubtful; see the notes after them.", "values": {"electron_mass_mₑ": 0.36, "electron_masses_by_direction_mₑ": {"in the ab plane": 0.35, "along c": 0.36}, "electron_density_of_states_mass_mₑ": 0.35, "effective_density_of_conduction_states_at_300_K_per_cm3": 5.2e+18, "distance_to_the_next_conduction_band_of_its_spin_eV": 0.71, "hole_mass_mₑ": 6.7, "hole_masses_by_direction_mₑ": {"in the ab plane": 4.5, "along c": "over 50"}, "hole_density_of_states_mass_mₑ": 7.1, "effective_density_of_valence_states_at_300_K_per_cm3": 4.8e+20, "distance_to_the_next_valence_band_of_its_spin_eV": 0.5}, "structure": {"cell": {"a": 4.283, "c": 8.477}, "sites": [["Mg", "1a", 0, 0, 0], ["Mg", "1b", 0, 0, 0.5], ["Mg", "4i", 0, 0.5, 0.2528], ["Mn", "1c", 0.5, 0.5, 0], ["Fe", "1d", 0.5, 0.5, 0.5], ["O", "2e", 0, 0.5, 0.5], ["O", "2f", 0, 0.5, 0], ["O", "2g", 0, 0, 0.2493], ["O", "2h", 0.5, 0.5, 0.2554]], "relaxed_in": "r²SCAN+U (U = 1.7 eV on Mn and 2.5 eV on Fe)", "starting_structure": "a calculated one from the Materials Project"}, "ground_state": {"method": "r²SCAN+U", "program": "dft", "energy_above_hull_meV_per_atom": 27, "magnetic_order": "antiferromagnetic", "kind_of_order_is_decided_in_this_method": false}, "notes_on_the_results": {"notes": ["Holes: 4.49 mₑ in the ab plane and over 100000 along c, with a harmonic mean of 6.73. Their density-of-states mass, with all bands and valleys, is 7.14 mₑ. At the edge's own wavevector, the next band of its spin lies 0.93 eV lower. Among the states within 0.1 eV of the edge, that vertical distance falls to about 0.50 eV.", "The remaining notes are on the crystal's structure and ground state.", "The lowest calculated mixture of competing phases rests on the fitted energy of Fe, with which that metal's compounds are usually off by 0.1 eV for each of its atoms, and seldom by over 0.3. Alloys and other metal-rich compounds of Fe are left out in r²SCAN+U, and one of them might lower the mixture.", "The magnetic order is undecided, since a last start reached a state below the one that is given, and no other orders were tried there.", "Relaxed from bonds that are long and short in turn from ion to ion, which the starting structure's symmetry forbids, the crystal reaches a state with opposed spins that lies 5.9 meV per Mn or Fe atom below the state that is given, with a gap of about 2.7 eV. That shifts atoms by up to 0.07 Å, and the gain includes any tilts or other moves that come with it. So it would distort, and the values are the undistorted crystal's."], "on_the_method": {"known_error": "We have no test on magnets or on bands as narrow as its holes', whose masses depend strongly on the functional and the U, and whose real carriers often hop as small polarons."}}, "run_times": {"this_property": ["r²SCAN+U single point with band energies, 6 runs (32 atoms, 108 k-points, spin-polarised): from 14 s (bands at 1 k-point) to 88 s (bands at 320 k-points) on 16 vCPUs (AMD EPYC), summing to 4.3 min.", "BoltzTraP2, band interpolation and Boltzmann transport (32 atoms, 6 bands, 171 irreducible k-points): 3 s on 4 vCPUs (AMD EPYC).", "Together these used 69 vCPU-minutes."]}}